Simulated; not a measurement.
{"formula": "Mn4Ta2O9", "space_group": "P-3c1", "property": "electronic permittivity and Born charges", "method": {"name": "HSE06 perturbation theory, with the ions held, on the structure from r²SCAN+U (U = 1.7 eV on Mn), in its magnetic order", "program": "dft", "known_error": "In our tests of HSE06 on 15 magnetic insulators, beside four in which it gave no value or didn't finish, the electronic permittivity was typically 6% from the measured one, and no crystal's mean error was much over 10%, except in two compounds of Eu, whose values were 20 and 51% too high."}, "notes": ["The indices and the reflectance, at normal incidence, hold well below the gap and above the vibrations, and the polarisability is by Clausius and Mossotti's relation. A single permittivity is a mean over directions, and the single index and the reflectance follow from the mean electronic permittivity. The principal indices are listed lowest first, and the birefringence is their spread.", "Tensors have x along a and y in the plane of a and b, and a Born tensor is that of the atom at its site's listed position, with a row for each direction of the field. An element's sites are numbered in the structure's order.", "The structure's stability wasn't tested in HSE06.", "The values leave out spin–orbit coupling.", "The remaining notes are on the crystal's structure and ground state.", "In our tests on oxides of divalent Mn or Ni, the gap in r²SCAN with a U was mostly too narrow, by up to 1.8 eV.", "r²SCAN+U can choose the wrong magnetic order, or give one to a crystal that really has none."], "caution": "Some of these results are doubtful; see the notes after them.", "structure": {"cell": {"a": 5.324, "c": 14.351}, "sites": [["Mn", "4d", "1/3", "2/3", 0.0185], ["Mn", "4d", "1/3", "2/3", 0.3036], ["Ta", "4c", 0, 0, 0.1432], ["O", "6f", 0.2769, 0, 0.25], ["O", "12g", 0.0274, 0.3353, 0.9139]], "relaxed_in": "r²SCAN+U (U = 1.7 eV on Mn)", "starting_structure": "a calculated one from the Materials Project"}, "values": {"electronic_permittivity": 4.28, "refractive_index": 2.07, "principal_refractive_indices": [2.025, 2.09, 2.09], "birefringence": 0.065, "reflectance_below_the_gap": 0.121, "electronic_polarisability_Å3_per_formula_unit": 22.0, "electronic_permittivity_tensor": [[4.37, 0, 0], [0, 4.37, 0], [0, 0, 4.1]], "born_charges_e": [{"site": "Mn1", "mean": 2.69, "tensor": [[2.65, 0.03, 0], [-0.03, 2.65, 0], [0, 0, 2.75]]}, {"site": "Mn2", "mean": 2.39, "tensor": [[2.64, -0.08, 0], [0.08, 2.64, 0], [0, 0, 1.9]]}, {"site": "Ta", "mean": 5.62, "tensor": [[5.7, 0.13, 0], [-0.13, 5.7, 0], [0, 0, 5.46]]}, {"site": "O1", "mean": -2.4, "tensor": [[-2.93, 0, 0], [0, -1.72, 0.35], [0, 0.3, -2.55]]}, {"site": "O2", "mean": -2.37, "tensor": [[-1.88, 0.63, 0.53], [0.62, -3.13, -0.73], [0.62, -0.81, -2.09]]}]}, "ground_state": {"method": "r²SCAN+U", "program": "dft", "energy_above_hull_meV_per_atom": 0, "magnetic_order": "antiferromagnetic"}, "notes_on_the_results": {"notes": ["The field's k-mesh was a little too coarse. So HSE06's response is corrected by half of the change that PBEsol+U shows from that mesh to a converged one, since HSE06's electronic permittivity changed by about that share in our tests. Uncorrected, the mean electronic permittivity is 4.25."]}, "run_times": {"this_property": ["HSE06 single point (30 atoms, 9 k-points, spin-polarised): 54 s on 16 vCPUs (AMD EPYC).", "HSE06 DFPT permittivity and Born charges with their ground state (30 atoms, 9 k-points, spin-polarised): 8.4 min on 32 vCPUs (AMD EPYC).", "PBEsol+U single point (30 atoms, 36 k-points, spin-polarised): 19 s on 4 vCPUs (AMD EPYC 9R45).", "PBEsol+U single point (30 atoms, 144 k-points, spin-polarised): 33 s on 16 vCPUs (AMD EPYC).", "PBEsol+U single point with band energies, 2 runs (30 atoms, 144 k-points, spin-polarised): 25 s (bands at 4 k-points) and 50 s (bands at 48 k-points) on 16 vCPUs (AMD EPYC).", "PBEsol+U DFPT permittivity and Born charges with their ground state, 2 runs (30 atoms, spin-polarised): 78 s (9 k-points) and 6.3 min (50 k-points, 72-point k-mesh for the field's response in a reduced basis) on 16 vCPUs (AMD EPYC).", "Together these used 7.2 vCPU-hours."]}}